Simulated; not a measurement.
{"series": "N (between the sites) paired with another guest in Ir", "what_changes": "the other guest", "about": "These values are gathered from the members' own records, and the series may have further members that aren't given here. A pair of members is compared in the methods that have both. The methods disagree on it if two put it in opposite orders, each by more than any stated margin, and it's otherwise too close to tell if one is within that margin. Signs are counted likewise. A percentage is null where the mean size is within the margin. Agreement between methods doesn't show that they're right.", "quantities": [{"quantity": "the greatest binding energy among the forms calculated, positive where the two attract, in eV", "methods_and_checks": ["Plane-wave PAW DFT in VASP 6.6.1, at 0 K and with no zero-point energy, in one periodic supercell of the ideal crystal. The learned potential PET-MAD proposed starts, and r²SCAN relaxed them. PBEsol and RPBE are single points on those structures, scaled to each one's own volume, and might themselves prefer others. All three share r²SCAN's corrections for a denser k-mesh and for elastic images. Against five measured pairs of substitutional metals in Cu and Ag, r²SCAN's mean error is 0.03 eV (29%), and it missed our mark on their differences, so close members may be out of order. It binds six measured pairs with interstitial guests in Nb and Ta 8 to 80% too weakly, which met our mark for two interstitials, and missed it for an interstitial with a substitutional guest. Compounds haven't been checked. In three tests in Al and Cu, a larger cell moved r²SCAN's values by 0.001 to 0.08 eV (2 to 60%)."], "members": [{"member": "Al (in place of Ir)", "note": "r²SCAN's are 1.79 Å apart. Its own record lists doubts.", "r²SCAN": 0.527, "PBEsol": 0.503, "RPBE": 0.468}, {"member": "C (between the sites)", "note": "r²SCAN's are 4.19 Å apart. Its own record lists doubts.", "r²SCAN": 0.053, "PBEsol": 0.049, "RPBE": 0.047}, {"member": "Cu (in place of Ir)", "note": "r²SCAN's are 1.83 Å apart.", "r²SCAN": 0.257, "PBEsol": 0.281, "RPBE": 0.179}, {"member": "H (between the sites)", "note": "r²SCAN's are 2.20 Å apart.", "r²SCAN": 0.074, "PBEsol": 0.021, "RPBE": 0.067}, {"member": "Mn (in place of Ir)", "note": "r²SCAN's are 1.80 Å apart. Its own record lists doubts.", "r²SCAN": 0.557, "PBEsol": 0.766, "RPBE": 0.609}, {"member": "N (between the sites)", "note": "r²SCAN's are 3.26 Å apart. Its own record lists doubts.", "r²SCAN": 0.323, "PBEsol": 0.301, "RPBE": 0.308}, {"member": "O (off-centre in a vacancy of Ir)", "note": "r²SCAN's are 2.36 Å apart. Its own record lists doubts.", "r²SCAN": 0.812, "PBEsol": 0.976, "RPBE": 0.815}, {"member": "Ti (in place of Ir)", "note": "r²SCAN's are 1.87 Å apart.", "r²SCAN": 0.346, "PBEsol": 0.34, "RPBE": 0.317}], "agreement": {"margin": 0.02, "all methods": {"on_each_member's_sign": {"agree": 8, "disagree": 0}, "on_each_pair's_order": {"agree": 25, "disagree": 1, "too_close_to_tell": 2}}, "PBEsol against r²SCAN": {"on_each_member's_sign": {"agree": 8, "disagree": 0}, "on_each_pair's_order": {"agree": 26, "disagree": 1, "too_close_to_tell": 1}, "mean_difference": 0.036, "mean_absolute_difference_as_percent_of_the_mean_size": 17.2, "mean_absolute_difference_in_changes_between_members_as_percent_of_their_mean_size": 34.0}, "RPBE against r²SCAN": {"on_each_member's_sign": {"agree": 8, "disagree": 0}, "on_each_pair's_order": {"agree": 26, "disagree": 0, "too_close_to_tell": 2}, "mean_difference": -0.0174, "mean_absolute_difference_as_percent_of_the_mean_size": 8.4, "mean_absolute_difference_in_changes_between_members_as_percent_of_their_mean_size": 15.2}}}, {"quantity": "the binding energy of the closest form calculated (r²SCAN's lowest of any within 0.15 Å of the least distance), positive where the two attract, in eV", "methods_and_checks": ["Plane-wave PAW DFT in VASP 6.6.1, at 0 K and with no zero-point energy, in one periodic supercell of the ideal crystal. The learned potential PET-MAD proposed starts, and r²SCAN relaxed them. PBEsol and RPBE are single points on those structures, scaled to each one's own volume, and might themselves prefer others. All three share r²SCAN's corrections for a denser k-mesh and for elastic images. Against five measured pairs of substitutional metals in Cu and Ag, r²SCAN's mean error is 0.03 eV (29%), and it missed our mark on their differences, so close members may be out of order. It binds six measured pairs with interstitial guests in Nb and Ta 8 to 80% too weakly, which met our mark for two interstitials, and missed it for an interstitial with a substitutional guest. Compounds haven't been checked. In three tests in Al and Cu, a larger cell moved r²SCAN's values by 0.001 to 0.08 eV (2 to 60%)."], "members": [{"member": "Al (in place of Ir)", "note": "r²SCAN's are 1.79 Å apart. Its own record lists doubts.", "r²SCAN": 0.527, "PBEsol": 0.503, "RPBE": 0.468}, {"member": "C (between the sites)", "note": "r²SCAN's are 2.16 Å apart. Its own record lists doubts.", "r²SCAN": -1.335, "PBEsol": -1.291, "RPBE": -1.249}, {"member": "Cu (in place of Ir)", "note": "r²SCAN's are 1.83 Å apart.", "r²SCAN": 0.257, "PBEsol": 0.281, "RPBE": 0.179}, {"member": "H (between the sites)", "note": "r²SCAN's are 2.20 Å apart.", "r²SCAN": 0.074, "PBEsol": 0.021, "RPBE": 0.067}, {"member": "Mn (in place of Ir)", "note": "r²SCAN's are 1.80 Å apart. Its own record lists doubts.", "r²SCAN": 0.557, "PBEsol": 0.766, "RPBE": 0.609}, {"member": "N (between the sites)", "note": "r²SCAN's are 2.21 Å apart. Its own record lists doubts.", "r²SCAN": -0.489, "PBEsol": -0.444, "RPBE": -0.442}, {"member": "O (off-centre in a vacancy of Ir)", "note": "r²SCAN's are 2.36 Å apart. Its own record lists doubts.", "r²SCAN": 0.812, "PBEsol": 0.976, "RPBE": 0.815}, {"member": "Ti (in place of Ir)", "note": "r²SCAN's are 1.87 Å apart.", "r²SCAN": 0.346, "PBEsol": 0.34, "RPBE": 0.317}], "agreement": {"margin": 0.02, "all methods": {"on_each_member's_sign": {"agree": 8, "disagree": 0}, "on_each_pair's_order": {"agree": 28, "disagree": 0}}, "PBEsol against r²SCAN": {"on_each_member's_sign": {"agree": 8, "disagree": 0}, "on_each_pair's_order": {"agree": 28, "disagree": 0}, "mean_difference": 0.0504, "mean_absolute_difference_as_percent_of_the_mean_size": 12.9, "mean_absolute_difference_in_changes_between_members_as_percent_of_their_mean_size": 13.6}, "RPBE against r²SCAN": {"on_each_member's_sign": {"agree": 8, "disagree": 0}, "on_each_pair's_order": {"agree": 28, "disagree": 0}, "mean_difference": 0.00187, "mean_absolute_difference_as_percent_of_the_mean_size": 8.2, "mean_absolute_difference_in_changes_between_members_as_percent_of_their_mean_size": 8.9}}}]}